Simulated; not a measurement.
{"formula": "Sc3AlC", "space_group": "Pm-3m", "property": "plasma frequency and Fermi velocity", "method": {"name": "r²SCAN", "program": "The DFT code and BoltzTraP2 26.3.1", "known_error": "In our tests on 28 metals, its plasma frequencies missed the measured ones by 13% in the median and were mostly too high, most of all in the magnets Fe and FeSn, at 1.7 and 2.6 times the measured."}, "notes": ["BoltzTraP2 interpolated the bands from 570 irreducible k-points. The sums over the Fermi surface are at 300 K, without spin–orbit coupling. The plasma frequency is Drude's, unscreened. All electrons are taken to have one mean free path λ, which isn't calculated. Correlations that make electrons heavier are left out."], "caution": "Some of these results are doubtful; see the notes after them.", "values": {"plasma_frequency_eV": 0.88, "rms_fermi_velocity_1e5_m_per_s": 2.45, "resistivity_times_mean_free_path_1e-16_ohm_m2": 163}, "structure": {"cell": {"a": 4.502}, "sites": [["Sc", "3c", 0, 0.5, 0.5], ["Al", "1a", 0, 0, 0], ["C", "1b", 0.5, 0.5, 0.5]], "relaxed_in": "r²SCAN", "starting_structure": "a calculated one from the Materials Project"}, "ground_state": {"method": "r²SCAN", "program": "dft", "energy_above_hull_meV_per_atom": 0, "magnetic_order": "none"}, "notes_on_the_results": {"notes": ["In this method it has few carriers, whose number rests on a slight overlap of the bands, so these figures are only rough."]}, "run_times": {"this_property": ["r²SCAN single point with band energies, 6 runs (5 atoms, 500 k-points): from 2 s (bands at 44 k-points) to 9 s (bands at 320 k-points) on 4 vCPUs, summing to 32 s.", "r²SCAN single point with band energies (5 atoms, 500 k-points, bands at 570 k-points): 3 s on 16 vCPUs (AMD EPYC).", "BoltzTraP2, band interpolation and Boltzmann transport, 4 runs (5 atoms, 5 bands): from 2 s (44 irreducible k-points) to 7 s (570 irreducible k-points) on 4 vCPUs (AMD EPYC), summing to 15 s.", "Together these used 3.9 vCPU-minutes."]}}